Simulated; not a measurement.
{"step": "CHCCHCC* → CCCHCC* + H*", "face": "RhAl(110)", "about": "Part of a network of reactions for the thermal atomic layer deposition of RhAl on itself. The slab was cut from the crystal at rev-vdW-DF2's lattice (a = 2.990 Å), and is 6.4 Å thick, with its lowest 50% of atoms held and Al and Rh outermost. In rev-vdW-DF2 it had the lowest surface energy of 8 endings of 5 low-index faces that aren't polar, each in its smallest cell, at chemical potentials midway between those of the film's equilibria with its two neighbouring solids. In rev-vdW-DF2's tests of this slab with Cl, CO and an adatom, a finer k-mesh than the energies' moved an energy of adsorption by up to 0.04 eV (2.3%), a wider cell (where the site was the same) by 0.009 eV (0.5%), and more held layers by 0.06 eV (3.7%), where the percentages are of those energies' mean size.", "method": "Plane-wave PAW DFT in our DFT code. rev-vdW-DF2 made the structures and vibrations, from starts that learned potentials proposed, and r²SCAN+rVV10, optB88-vdW and RPBE are single points on those structures. optB88-vdW is close kin to rev-vdW-DF2, so their agreement shows little, and RPBE has no dispersion, so it binds large fragments too weakly. A star marks what is adsorbed. Each fragment is alone in its cell on a clean face, where a film that grows is crowded and rough. Energies are electronic, with no zero-point energy unless they say so. The slab is Al32Rh32, with its lowest 32 atoms held, in a cell of 1.01 nm² by 22.5 Å, with a dipole correction. Its k-mesh is 2×2 shifted for structures and 3×3 for energies, which are extrapolated from a Gaussian smearing of 0.2 eV. Each energy had a search for lower electronic states. rev-vdW-DF2's also tested for a magnet, and the other methods have spin only where it found one. Wavenumbers are with the slab held still, so by the reduced mass the stretch of a bond to one of its atoms is too low, by up to about half where that atom is much the lighter. Reactants and products are each at their lowest found, and apart, from runs that aren't among those timed here. Atoms count as bonded within 1.22 times the sum of their covalent radii plus 0.1 Å, and hollows of different stacking aren't told apart.", "search": "The learned potential PET-MAD began 18 scans and 40 guesses with the bonds half made, and refined the lowest, which it also tried at 24 other places. Another learned potential climbed from 32 copies of the lowest tops. DFT tried 3 of the lowest paths, and a lower one may exist. Moves between sites and conformers are taken to be faster than the step. One calculator jumped between all these structures, which is the likely cause of any warning on its trajectory's energy.", "known_errors": ["Against 15 barriers of small molecules on Ru, Rh, Ir and NiAl, derived from measurements (three are those of functionals that match molecular beams, one of them RPBE), the mean absolute error was 0.41 eV (46% of the mean size) in rev-vdW-DF2, 0.50 (55%) in r²SCAN+rVV10, 0.35 (39%) in optB88-vdW and 0.16 (18%) in RPBE. On average rev-vdW-DF2 put the 7 from the gas 0.56 eV (77%) too low, the 5 splittings on the surface 0.29 eV (31%) too low and the 3 recombinations 0.28 eV (22%) too high. In rev-vdW-DF2, 29 differences between them of over 0.2 eV (0.87 on average) were 58% off, and 86% had the right sign. So rev-vdW-DF2 missed our pass mark (0.2 eV and 25%, with differences under 50% off and 85% right in sign). RPBE met it. Trends between faces are barely tested. No measured case had a halogen, a precursor or a large ligand, or was on Mo or a silicide.", "A random 162 steps were searched again on PET-MAD alone, about three times as hard and from another seed. In rev-vdW-DF2 its top was over 0.1 eV lower (about 14% of a typical barrier) in 24, and that much higher in 11. Only 10 of the lower ones were converged saddles that lead to the products, and those were at most 0.5 eV lower.", "As a test of the program alone, VASP made r²SCAN+rVV10 single points on the same structures for 1099 steps of smaller fragments without spin. Its barriers differed from our DFT code's by a mean 0.004 eV (0.6% of their mean size), and by at most 0.03."], "outcome": "The top is a saddle that was converged on DFT's forces, with a negative curvature along its mode. DFT relaxations from its two sides gave the structures before and after it. Those could stop at 0.05 eV/Å, so either may be a shelf and no true minimum.", "top_above_the_reactants_eV": {"rev-vdW-DF2": 1.04, "r²SCAN+rVV10": 1.08, "optB88-vdW": 1.01, "RPBE": 1.06, "range": "0.07 eV, 7% of their mean size (0.07 eV without RPBE)"}, "reaction_energy_eV": {"rev-vdW-DF2": 0.28, "r²SCAN+rVV10": 0.28, "optB88-vdW": 0.24, "RPBE": 0.32, "range": "0.08 eV, 29% of their mean size (0.04 eV without RPBE)", "signs": "agree"}, "rates": {"about": "By transition-state theory, at kT/h over the highest in free energy of the top and the two sides, with no tunnelling, diffusion or count of equivalent paths. Where two fragments meet, a constant is per site, and is to be multiplied by both coverages. The adsorbate's atoms vibrate harmonically on a rigid slab, with imaginary modes and those under 50 cm⁻¹ raised to that, which understates the entropy of what is loosely bound.", "°C": [200, 300, 400], "forward": {"rev-vdW-DF2_zero_point_change_to_the_top_eV": -0.14, "rev-vdW-DF2_prefactor_over_the_top_at_300_°C_per_s": "1.3e+13", "log10_rate_constant_per_s": {"rev-vdW-DF2": [3.5, 5.2, 6.5], "r²SCAN+rVV10": [3.0, 4.8, 6.1], "optB88-vdW": [3.7, 5.4, 6.6], "RPBE": [3.2, 5.0, 6.3], "range": [0.7, 0.6, 0.5], "range_without_RPBE": [0.7, 0.6, 0.5]}}, "backward": {"rev-vdW-DF2_zero_point_change_to_the_top_eV": -0.01, "rev-vdW-DF2_prefactor_over_the_top_at_300_°C_per_s": "9.5e+12", "log10_rate_constant_per_s": {"rev-vdW-DF2": [5.0, 6.4, 7.4], "r²SCAN+rVV10": [4.5, 6.0, 7.1], "optB88-vdW": [4.8, 6.3, 7.3], "RPBE": [5.1, 6.5, 7.5], "range": [0.6, 0.5, 0.4], "range_without_RPBE": [0.5, 0.4, 0.3]}}}, "in_rev-vdW-DF2": {"apart": {"CHCCHCC*": "C to 1 Al and 2 Rh (×2); C to 1 Al and 1 Rh (×2)", "CCCHCC*": "C to 1 Al and 2 Rh (×3); C to 1 Al", "H*": "H to 1 Al and 2 Rh"}, "along_the_path": {"before": {"eV_against_the_top_on_the_structures_mesh": -0.24, "parting_C6–H7_Å": 1.14, "bonded": "C to 1 Al and 2 Rh (×3); C to 1 Al"}, "top": {"eV_against_the_top_on_the_structures_mesh": 0.0, "parting_C6–H7_Å": 1.58, "bonded": "C to 1 Al and 2 Rh (×3); C to 1 Al; H to 1 Rh"}, "after": {"eV_against_the_top_on_the_structures_mesh": -0.66, "parting_C6–H7_Å": 3.25, "bonded": "C to 1 Al and 2 Rh (×3); C to 1 Al; H to 1 Al and 2 Rh"}}, "at_the_top": {"bonds_to_the_slab_Å": {"C1–Al(s)": [1.92], "C1–Rh(s)": [2.25, 2.25], "C2–Rh(s)": [2.31, 2.32], "C2–Al(s)": [2.52], "C5–Al(s)": [2.46], "C6–Rh(s)": [2.12, 2.14], "C6–Al(s)": [2.14], "H7–Rh(s)": [1.64]}, "own_bonds_Å": {"C1–C2": 1.32, "C2–C3": 1.43, "C3–H4": 1.09, "C3–C5": 1.35, "C5–C6": 1.3}, "bader_charge_e": -1.66, "bader_charges_e": {"C1": -0.77, "C2": -0.34, "C3": 0.12, "H4": 0.08, "C5": -0.3, "C6": -0.47, "H7": 0.01}, "work_function_eV": {"clean": 5.05, "with_it": 4.67}, "d_band_centre_of_the_bonded_atoms_when_clean_eV": -1.61, "largest_move_of_a_slab_atom_Å": 0.29, "wavenumbers_cm-1": "784i 137 238 256 272 280 298 317 379 427 462 509 626 722 964 1096 1294 1622 1773 1823 3062", "structure_Å": "C1 0.00 0.00 1.36; C2 1.06 -0.73 1.67; C3 1.92 -1.26 2.69; H4 1.74 -1.03 3.74; C5 2.93 -2.02 2.23; C6 3.70 -2.60 1.36; H7 3.59 -4.16 1.59; Al(s) -1.23 0.85 0.15; Rh(s) 1.56 0.62 -0.13; Rh(s) -0.05 -1.68 -0.12; Al(s) 2.46 -1.73 -0.16; Rh(s) 3.40 -4.19 -0.05; Rh(s) 5.06 -1.87 -0.09"}}, "run_times": ["a search for a fragment's poses with the learned potential PET-MAD (71 atoms): 712 s on 16 vCPUs (Intel Xeon).", "a search for a step's saddles with the learned potential PET-MAD (71 atoms): 282 s on 16 vCPUs (Intel Xeon).", "rev-vdW-DF2 search for a saddle and its ends in our DFT code, with the learned potential PET-MAD choosing the steps, 2 runs (71 atoms): 287 to 506 s each on 16 vCPUs (AMD EPYC).", "rev-vdW-DF2 relaxation of a slab in our DFT code (64 atoms): 21 s on 16 vCPUs (AMD EPYC).", "rev-vdW-DF2 single point on a slab in our DFT code, with a search for lower electronic states, 3 runs (64 to 71 atoms): 12 to 142 s each on 16 vCPUs (AMD EPYC).", "r²SCAN+rVV10 single point on a slab in our DFT code, with a search for lower electronic states, 2 runs (64 to 71 atoms): 55 to 104 s each on 16 vCPUs (AMD EPYC).", "optB88-vdW single point on a slab in our DFT code, with a search for lower electronic states, 2 runs (64 to 71 atoms): 19 to 36 s each on 16 vCPUs (AMD EPYC).", "RPBE single point on a slab in our DFT code, with a search for lower electronic states, 2 runs (64 to 71 atoms): 16 to 35 s each on 16 vCPUs (AMD EPYC).", "searches for saddles and their ends with a learned potential, and not DFT (71 atoms): 18 s on one shared H100.", "rev-vdW-DF2 force constants of an adsorbate by finite differences in our DFT code, 2 runs (71 atoms): 217 to 614 s each on 16 vCPUs (AMD EPYC, Intel Xeon)."]}